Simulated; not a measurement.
{"formula": "BiCuPtS3", "space_group": "P2_12_12_1", "property": "band gap under pressure", "method": {"name": "r²SCAN, from cells of slightly less and more volume with the shape and atoms relaxed, at 0 K", "program": "dft", "known_error": "In our tests of r²SCAN on nine mostly stiff crystals without moments, the gap's dE/d ln V was on average 1.0 eV from the measured one and its dE/dP 7 meV per GPa, though a soft crystal's error per GPa can be many times that."}, "notes": ["The remaining notes are on the crystal's structure and ground state.", "The ground state's band edges weren't searched for again with spin–orbit coupling, so its gap with that may be too wide. The ground state's two gaps alone don't show whether spin–orbit coupling has inverted the bands.", "r²SCAN puts Cu's and Ag's filled d levels too high, so such a compound's gap is typically 0.6 to 1.1 eV too narrow, and can close.", "With spin–orbit coupling a gap in r²SCAN is usually too narrow, unless the bands are inverted, so it needn't be nearer the real one than the gap without."], "caution": "Some of these results are doubtful; see the notes after them.", "values": {"gap_slope_with_pressure_meV_per_GPa": null, "gap_slope_with_log_volume_eV": null, "least_direct_gap_slope_with_log_volume_eV": null, "hydrostatic_bulk_modulus_GPa": 70.1}, "structure": {"cell": {"a": 4.951, "b": 7.755, "c": 12.642}, "sites": [["Bi", "4a", 0.0901, 0.1191, 0.1307], ["Cu", "4a", 0.0226, 0.119, 0.4389], ["Pt", "4a", 0.0049, 0.6324, 0.7496], ["S", "4a", 0.2342, 0.6357, 0.9127], ["S", "4a", 0.2392, 0.1266, 0.9109], ["S", "4a", 0.2379, 0.3809, 0.704]], "relaxed_in": "r²SCAN", "starting_structure": "a calculated one from the Materials Project"}, "ground_state": {"method": "r²SCAN", "program": "dft", "energy_above_hull_meV_per_atom": 0, "band_gap_eV": 0.68, "band_gap_with_spin_orbit_eV": 0.47, "magnetic_order": "none"}, "notes_on_the_results": {"notes": ["With 2% less and more volume (steps of 0.02 in ln V), and the shape and atoms relaxed, the pressure changes by +1.49 and −1.32 GPa, which is a bulk modulus of 70.1 GPa. Each 1% of volume changes a by 0.58%, b by 0.30% and c by 0.12%.", "The r²SCAN gap changes by +17 meV when squeezed and by −8 meV when stretched. Those make no single slope. The squeezed side alone gives a dE/d ln V of −0.87 eV and the stretched side −0.39, and neither counts as a result.", "The least direct gap changes by +24 meV when squeezed and by −16 meV when stretched. Those make no single slope. The squeezed side alone gives a dE/d ln V of −1.21 eV and the stretched side −0.80, and neither counts as a result.", "Spin–orbit coupling may invert the bands, and these values, which leave it out, could then be far off."]}, "run_times": {"this_property": ["r²SCAN relaxation in a fixed cell, 6 runs (24 atoms, 96 k-points): from 47 s (4 steps) to 94 s (6 steps) on 16 vCPUs (AMD EPYC), summing to 6.6 min.", "r²SCAN single point with band energies, 3 runs (24 atoms, 48 k-points, bands at 27 k-points): 22 to 29 s each on 16 vCPUs (AMD EPYC), summing to 74 s.", "Together these used 2.1 vCPU-hours."]}}